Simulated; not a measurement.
{"formula": "ErNi4B", "space_group": "P6/mmm", "property": "electric field gradients and quadrupole couplings", "method": {"name": "r²SCAN", "program": "our DFT code", "known_error": "In our tests on 74 crystals, 83 quadrupole couplings of various elements lay typically 10% from the measured ones, and within 25% four times in five, though small ones can be far off."}, "notes": ["The gradients are for atoms at rest. Vzz is the tensor's principal value of largest size. A coupling is the size of eQVzz/h, for the isotope's tabulated quadrupole moment Q (Stone, IAEA, INDC(NDS)-0833, 2021). A site's number counts its element's sites in the structure's order.", "In our tests on five metals of lanthanides with 4f in the core, each relaxed in both codes, our DFT code's and VASP's gradients at atoms other than the lanthanide and Pt differed by up to a quarter, and small ones and their asymmetries by more.", "Any hyperfine field from the 4f moments of Er is left out.", "The remaining notes are on the crystal's structure and ground state.", "Er is calculated as trivalent, with its 4f electrons held in the core, so their moment and levels are left out. Its PAW file is pslibrary's, regenerated with an added f projector that was set by agreement with VASP."], "caution": "Some of these results are doubtful; see the notes after them.", "structure": {"cell": {"a": 4.905, "c": 6.877}, "sites": [["Er", "1a", 0, 0, 0], ["Er", "1b", 0, 0, 0.5], ["Ni", "2c", "1/3", "2/3", 0], ["Ni", "6i", 0.5, 0, 0.2911], ["B", "2d", "1/3", "2/3", 0.5]], "relaxed_in": "r²SCAN", "starting_structure": "a calculated one from the Materials Project"}, "values": {"sites": {"Er1": {"Vzz_1e21_V_per_m2": null}, "Er2": {"Vzz_1e21_V_per_m2": null}, "Ni1": {"Vzz_1e21_V_per_m2": -0.57, "asymmetry": 0.0, "isotope": "61Ni", "quadrupole_coupling_size_MHz": 2.21, "highest_NQR_line_MHz": 1.11}, "Ni2": {"Vzz_1e21_V_per_m2": -3.86, "asymmetry": 0.18, "isotope": "61Ni", "quadrupole_coupling_size_MHz": 15.1, "highest_NQR_line_MHz": 7.59}, "B": {"Vzz_1e21_V_per_m2": -0.61, "asymmetry": 0.0, "Vzz_axis": "along c", "isotope": "11B", "quadrupole_coupling_size_MHz": 0.594, "highest_NQR_line_MHz": 0.297}}}, "ground_state": {"method": "r²SCAN", "program": "our DFT code", "energy_above_hull_meV_per_atom": 0, "magnetic_order_without_4f_moments": "none"}, "notes_on_the_results": {"notes": ["In 10²¹ V/m², Vzz comes out as +14.3 (asymmetry 0.00) at Er1 and +16.8 (asymmetry 0.00) at Er2. That isn't given as a value, since the 4f electrons are frozen as a round shell, which leaves out their own gradient.", "By Löwdin's projections, B's p orbital along the axis of Vzz holds 1.02 electrons, and the two across it 0.90 each on average. These counts move charge from anions to cations, so they compare only between sites with like neighbours, and to about 0.03 electron. In our tests an imbalance of under 0.2 electron followed the gradient poorly.", "The gradient at Ni1 and Ni2 is less sure than the known error says. In our repeats of gradients over 0.3 × 10²¹ V/m² that passed our other checks, our DFT code's and VASP's sizes differed by over a quarter at 17 of 48 sites of Ni and 12 of 44 of Ir, against 4% of all others.", "At Ni1 and Ni2, a coarser mesh of k-points may change the gradient by up to a quarter, or by 0.04 × 10²¹ V/m² where it is small."]}, "run_times": {"this_property": ["Our DFT code, r²SCAN single point with electric field gradients (12 atoms, 1,690 k-points): 14 s on 16 vCPUs (AMD EPYC).", "Our DFT code, r²SCAN single point with electric field gradients (12 atoms, 700 k-points): 30 s on 4 vCPUs (AMD EPYC).", "Our DFT code, r²SCAN single point (12 atoms, 700 k-points): 31 s on 4 vCPUs (AMD EPYC).", "Together these used 7.8 vCPU-minutes."]}}